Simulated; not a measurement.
{"formula": "Cu3(AsO4)2", "space_group": "P2_1/c", "property": "altermagnetism and spin splitting", "method": {"name": "r²SCAN+U (U = 3 eV on Cu)", "program": "dft", "known_error": "Its classing of a given order agreed with a second analysis for all 137 antiferromagnets in our tests, and r²SCAN overstated the largest splitting by 40% in the one metal that we set against photoemission (Yang et al., arXiv:2405.12575)."}, "notes": ["These values belong to the calculated collinear order, which may well not be the real one, and another order would have others.", "A mean splitting is over a k-mesh with points where symmetry allows no splitting, which in our tests made it typically 5% too low, and can hide most of a small one.", "The remaining notes are on the crystal's structure and ground state.", "In our tests on ten oxides and oxychlorides of divalent Cu, the gap in r²SCAN with a U missed measured ones by 0.4 eV on average, and was from 1.0 too narrow to 0.4 too wide.", "r²SCAN+U can choose the wrong magnetic order, or give one to a crystal that really has none."], "values": {"is_altermagnet": true, "largest_spin_moment_within_a_sphere_μB": 0.74, "wave_type": "d", "mean_splitting_in_the_top_1_eV_of_filled_states_eV": 0.016, "mean_splitting_in_the_bottom_1_eV_of_empty_states_eV": 0.011, "largest_splitting_in_those_filled_states_eV": 0.1, "is_clearly_below_other_sorts_of_order": null, "best_other_order_less_best_altermagnet_meV_per_magnetic_atom": 2.0}, "structure": {"cell": {"a": 5.402, "b": 11.613, "c": 5.093, "beta": 111.65}, "sites": [["Cu", "2a", 0, 0, 0], ["Cu", "4e", 0.3594, 0.1628, 0.746], ["As", "4e", 0.2366, 0.6154, 0.1083], ["O", "4e", 0.0394, 0.1853, 0.4083], ["O", "4e", 0.2315, 0.0096, 0.7887], ["O", "4e", 0.2806, 0.5829, 0.8042], ["O", "4e", 0.4897, 0.1872, 0.1735]], "relaxed_in": "r²SCAN+U (U = 3 eV on Cu)", "starting_structure": "a measured one from the Crystallography Open Database"}, "ground_state": {"method": "r²SCAN+U", "program": "dft", "energy_above_hull_meV_per_atom": 0, "magnetic_order": "antiferromagnetic"}, "notes_on_the_results": {"notes": ["In the calculated order, spins are opposed in all of the Cu2–Cu2 pairs at 3.25 Å and in all of the Cu1–Cu2 pairs at 3.30 Å. An element's sites are numbered as they come in the structure. The real crystal's pattern can be another.", "It is an altermagnet, of d-wave type. No translation or inversion takes one spin's atoms to the other's, but a twofold screw rotation does. So the two spins' bands are split, with a sign that changes across two surfaces through Γ. Of the orders that were searched, the best that isn't an altermagnet lies 2.6 meV per Cu higher. That compares the best order of each sort on the structure and k-points of the search's rougher runs, and so leaves out what each gains by relaxing. An order that alternates from cell to cell is no altermagnet. For each of the 7 distinct ways to double the cell, the one that is most like this order was also run, with no atom moved from this order's own relaxed structure. The lowest of those, which alternates across the (010) planes, lies 2 meV per Cu higher. The energy that is given for the best other order counts the lowest of the doubled cells too.", "The splittings leave out spin–orbit coupling, and are between each band and the same band of the other spin at its k-point. The largest splitting found in the top 1 eV of the filled states is 0.10 eV, between −0.86 and −0.76 eV from the valence top, at a point near k = (0.5, 0.17, −0.13). Bands are paired in order of energy, which understates a splitting where they cross. Here k is in the reciprocal axes of the conventional cell."]}, "run_times": {"this_property": ["r²SCAN+U single point, 8 runs (spin-polarised): from 29 s (26 atoms, 80 k-points) to 1.7 min (52 atoms, 40 k-points) on 16 vCPUs, summing to 7.6 min."]}}